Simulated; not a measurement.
{"formula": "Ca3Si2As4", "space_group": "C2/c", "property": "lattice thermal conductivity", "of": {"temperature_K": 300}, "method": {"name": "the phonons' Boltzmann equation with three-phonon, four-phonon and isotope scattering, and wave-like tunnelling between branches, on forces from r²SCAN", "program": "The DFT code, phono3py 4.13 and FourPhonon 1.3, with our own scripts for the force constants", "known_error": "In our test of r²SCAN near 300 K on 44 crystals that are bonded in three dimensions, it lay typically 13% above single crystals' measured values and 50% above polycrystals', and one in ten was off by a factor of 2."}, "notes": ["The crystal is taken as perfectly ordered, and any mixing of its elements on one kind of site, as in a solid solution, would usually lower the conductivity, and greatly if their masses differ widely.", "The conductivity is a mean over directions, for the perfect lattice as it is at 0 K, whether or not that survives to this temperature.", "The force constants were fitted to the forces in 78 randomly displaced supercells, with Born charges found by perturbation theory with r²SCAN.", "The strongest bonds set the cubic forces' share, which says little of a loosely held atom.", "The carriers' medians are weighted by the heat that each mode carries, and that of the free path needn't be the product of the other two. These medians follow whichever modes still carry the heat, so more scattering can raise them.", "Branches are counted from the lowest at each wavevector.", "The phonons' mesh has 378 wavevectors, and a listed mode's share of the heat is that of all its equivalent wavevectors together. The modes nearest Γ also stand for the longer waves that the mesh misses, so their shares, and those of the lowest frequencies, depend on the mesh.", "Tunnelling between branches is in the conductivity, and is left out of the shares of the heat and of the medians.", "An element's sites are numbered in the order in which the structure lists them.", "Wavevectors q are in the reciprocal axes of the conventional cell. After ≡ comes the shortest equivalent one.", "The remaining notes are on the crystal's structure and ground state.", "The gap in r²SCAN is typically 20 to 30% too narrow, by our tests."], "values": {"conductivity_W_per_m_K": 4.5, "conductivity_by_axis_W_per_m_K": {"a": 4.6, "b": 3.8, "c": 4.6}, "principal_conductivities_W_per_m_K": [3.8, 4.3, 5.3], "isotopically_pure_conductivity_W_per_m_K": 4.5, "conductivity_in_100_nm_grains_W_per_m_K": 2.9, "conductivity_by_axis_within_one_100_nm_grain_W_per_m_K": {"a": 3.2, "b": 2.4, "c": 3.0}, "frequency_below_which_heat_is_carried_in_100_nm_grains_cm-1": {"50%": 71, "90%": 135}, "percent_of_heat_by_the_lowest_three_branches_in_100_nm_grains": 55, "lattice_thermal_diffusivity_mm2_per_s": 2.8, "isochoric_heat_capacity_MJ_per_m3_K": 1.58, "heat_carriers": {"median_free_path_nm": 36, "median_speed_km_per_s": 2.5, "median_lifetime_ps": 13, "percent_of_heat_capacity_that_carries_half_the_heat": 1.3}, "frequency_below_which_heat_is_carried_cm-1": {"50%": 55, "90%": 123}, "percent_of_heat_by_frequency_cm-1": {"0 to 20": 12, "20 to 40": 22, "40 to 60": 21, "60 to 80": 16, "80 to 100": 10, "100 to 120": 7, "120 to 140": 5, "140 to 160": 2, "over 160": 4}, "percent_of_heat_by_branch": {"1": 32, "2": 18, "3": 19, "4": 4, "5": 2, "6": 2, "7 to 54": 23}, "modes_that_carry_the_most_heat": [{"branch": 1, "at": "q = (0, 1/3, 0)", "equivalent_wavevectors": 2, "frequency_cm-1": 19, "speed_km_per_s": 2.7, "lifetime_ps": 240, "percent_of_heat": 4.5}, {"branch": 1, "at": "q = (0, 0, 1/9)", "equivalent_wavevectors": 2, "frequency_cm-1": 17, "speed_km_per_s": 2.7, "lifetime_ps": 240, "percent_of_heat": 3.6}, {"branch": 2, "at": "q = (0, 0, 1/9)", "equivalent_wavevectors": 2, "frequency_cm-1": 17, "speed_km_per_s": 2.7, "lifetime_ps": 240, "percent_of_heat": 3.5}, {"branch": 3, "at": "q = (1/7, 0, 0)", "equivalent_wavevectors": 2, "frequency_cm-1": 33, "speed_km_per_s": 5.0, "lifetime_ps": 58, "percent_of_heat": 3.0}, {"branch": 3, "at": "q = (1/7, 0, −1/9)", "equivalent_wavevectors": 2, "frequency_cm-1": 30, "speed_km_per_s": 4.9, "lifetime_ps": 44, "percent_of_heat": 2.1}, {"branch": 1, "at": "q = (1/7, 1/3, 0)", "equivalent_wavevectors": 4, "frequency_cm-1": 27, "speed_km_per_s": 2.9, "lifetime_ps": 64, "percent_of_heat": 2.0}, {"branch": 3, "at": "q = (0, 1/3, 1/9)", "equivalent_wavevectors": 4, "frequency_cm-1": 45, "speed_km_per_s": 4.7, "lifetime_ps": 21, "percent_of_heat": 1.7}, {"branch": 1, "at": "q = (1/7, 1/3, −1/9)", "equivalent_wavevectors": 4, "frequency_cm-1": 25, "speed_km_per_s": 2.6, "lifetime_ps": 52, "percent_of_heat": 1.4}], "heat_capacity_weighted_anharmonic_linewidth_percent_of_frequency": 0.97, "cubic_forces_at_classical_thermal_displacements_percent_of_harmonic": 19, "four_phonon_percent_of_heat_carrying_phonons_scattering": 7, "tunnelling_percent_of_conductivity": 5}, "structure": {"cell": {"a": 8.896, "b": 16.271, "c": 7.102, "beta": 122.57}, "sites": [["Ca", "4e", 0, 0.0595, 0.25], ["Ca", "4e", 0, 0.5639, 0.25], ["Ca", "4e", 0, 0.8166, 0.25], ["Si", "8f", 0.1549, 0.3223, 0.3453], ["As", "8f", 0.2471, 0.1953, 0.2697], ["As", "8f", 0.2495, 0.4379, 0.2496]], "relaxed_in": "r²SCAN", "starting_structure": "a calculated one from the Open Quantum Materials Database"}, "ground_state": {"method": "r²SCAN", "program": "dft", "energy_above_hull_meV_per_atom": 9, "magnetic_order": "none"}, "notes_on_the_results": {"notes": ["The direction of the lowest principal value lies along b.", "The conductivity would be 8% higher without four-phonon scattering, and unchanged in the relaxation-time approximation.", "Our own correction for the longest sound waves, which phono3py's mesh samples poorly, gives 12% of the conductivity.", "The grains' walls are taken to scatter every phonon. The conductivity in grains includes 0.24 W/(m K) of tunnelling, which was calculated again with the walls' scattering added to the modes' widths. The values by axis within one grain include tunnelling.", "Tunnelling isn't calculated again for the mean values without four-phonon scattering and with one isotope of each element, but is held at 0.23 W/(m K).", "By the fitted force constants, the lowest optical mode at Γ is 73 cm⁻¹, with 70% of its kinetic energy on As (38% on As1 and 32% on As2) and 23% on Ca; and the lowest mode of the waves that double the cell, at the zone-boundary point q = (1, 0, 0) ≡ (0, 1, 0), is 51 cm⁻¹, with 64% of its kinetic energy on As (49% on As1 and 15% on As2), 21% on Ca (14% on Ca3) and 14% on Si. A mode can be low because its atoms are heavy, so these shares needn't show which atom is held most loosely.", "A separate calculation of its harmonic spectrum, by frozen waves, found no imaginary mode at its own wavevectors.", "The remaining notes are on the crystal's structure and ground state.", "The crystal lies 9 meV per atom above another structure of this formula, a measured one (COD 1528464) in space group P2_1/c."]}, "run_times": {"this_property": ["Drawing of randomly displaced supercells: 2 s on 4 vCPUs (AMD EPYC).", "r²SCAN single point, 82 runs: from 8 s (54 atoms, 4 k-points) to 54 s (90 atoms, 12 k-points) on 16 vCPUs (AMD EPYC), summing to 28 min.", "r²SCAN DFPT permittivity and Born charges with their ground state (18 atoms, 63 k-points, further k-points of its own for the field's response): 94 s on 16 vCPUs (AMD EPYC).", "phono3py and FourPhonon, phonon Boltzmann transport with three-phonon scattering and randomly sampled four-phonon processes, after a fit of force constants to given forces (18 atoms, 378 three-phonon q-points): 9.1 min on 16 vCPUs (AMD EPYC).", "Together these used 10 vCPU-hours."]}}